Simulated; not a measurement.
{"formula": "Ca2Ga2GeO7", "space_group": "P2_1", "property": "elastic stiffness", "method": {"name": "r²SCAN, from the stresses under strains of about 1% with the atoms relaxed, at 0 K", "program": "dft", "known_error": "In our tests of r²SCAN on semiconductors and insulators without moments, the bulk modulus was typically 6% from the measured one (167 crystals), and the shear modulus 4%, mostly too high (57)."}, "notes": ["The constants are the independent ones, in Voigt's notation, with x along a and y in the plane of a and b.", "The first three moduli are a polycrystal's, as Hill's means of Reuss's and Voigt's bounds, and they give the sound speeds and the Debye temperature. The hydrostatic bulk modulus is a single crystal's, in the limit of zero pressure. The minimum conductivity is Cahill's estimate of what vibrations alone would carry in the same solid fully disordered, at high temperature, and isn't the crystal's.", "An elastically stable crystal can still have unstable vibrations.", "The remaining notes are on the crystal's structure and ground state.", "The gap in r²SCAN is typically 20 to 30% too narrow, by our tests."], "caution": "Some of these results are doubtful; see the notes after them.", "values": {"bulk_modulus_GPa": 94.0, "shear_modulus_GPa": 34.5, "young_modulus_GPa": 92.3, "poisson_ratio": 0.34, "elastically_stable": true, "elastic_constants_GPa": {"C11": 159, "C12": 49.3, "C13": 52.6, "C22": 161, "C23": 82.0, "C33": 162, "C44": 58.1, "C55": 32.2, "C66": 13.0, "C15": -0.7, "C25": -1.3, "C35": -2.6, "C46": -7.8}, "density_g_per_cm3": 4.16, "hydrostatic_bulk_modulus_GPa": 93.6, "bulk_modulus_bounds_GPa": [93.6, 94.4], "shear_modulus_bounds_GPa": [28.5, 40.5], "universal_anisotropy_index": 2.1, "bulk_over_shear_modulus": 2.72, "young_moduli_along_x_y_z_GPa": [138, 115, 115], "linear_compressibilities_along_x_y_z_per_TPa": [4.21, 3.34, 3.12], "longitudinal_sound_speed_km_per_s": 5.8, "transverse_sound_speed_km_per_s": 2.88, "mean_sound_speed_km_per_s": 3.23, "debye_temperature_K": 405, "minimum_lattice_thermal_conductivity_W_per_m_K": 1.1}, "structure": {"cell": {"a": 5.183, "b": 7.878, "c": 7.905, "beta": 91.38}, "sites": [["Ca", "2a", 0.004, 0, 0.3942], ["Ca", "2a", 0.0259, 0.317, 0.0704], ["Ga", "2a", 0.4695, 0.5233, 0.8966], ["Ga", "2a", 0.497, 0.6673, 0.2558], ["Ge", "2a", 0.4519, 0.812, 0.6072], ["O", "2a", 0.1869, 0.024, 0.1109], ["O", "2a", 0.2168, 0.3074, 0.3912], ["O", "2a", 0.2901, 0.3332, 0.8206], ["O", "2a", 0.2979, 0.5661, 0.0931], ["O", "2a", 0.2815, 0.7479, 0.4204], ["O", "2a", 0.2994, 0.0097, 0.6331], ["O", "2a", 0.3025, 0.6859, 0.7609]], "relaxed_in": "r²SCAN", "starting_structure": "a calculated one from the Materials Project"}, "ground_state": {"method": "r²SCAN", "program": "dft", "energy_above_hull_meV_per_atom": 23, "magnetic_order": "none"}, "notes_on_the_results": {"notes": ["The crystal is so anisotropic that its polycrystal's shear modulus, and what follows from that, is only a rough guide."]}, "run_times": {"this_property": ["r²SCAN relaxation in a fixed cell for the elastic constants, 9 runs (24 atoms, 54 k-points): from 44 s (2 steps) to 4.0 min (6 steps) on 4 vCPUs (Intel Xeon), summing to 20 min."]}}